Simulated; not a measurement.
{"material": "Pmn2₁ WTe₂(001) on I4/mmm NbPd₃(101)", "family": "joints between two conductors", "design": {"substrate": "NbPd3", "film": "WTe2", "fit": 1}, "method": "One abrupt interface between two stoichiometric slabs in vacuum, at 0 K, with the film strained to the substrate. Indices are on the axes of each space group's standard setting. Each crystal was relaxed beforehand in r²SCAN+rVV10 in VASP. The learned potential PET-MAD ranked its faces and endings, and with D3 chose the arrangement, and but for magnetic metals and some other magnets set the film's thinning and inner displacements and each slab's far face, which DFT holds as they are. r²SCAN+rVV10 in our DFT code (PAW, 480 eV, dipole correction) relaxed up to 6 Å on each side of the interface, and the same atoms of each slab alone, for up to three pairs of endings. The values are those of the pair with the highest work of separation less the cost of its two cuts, which is the potential's less what the bare slabs gain in DFT.", "check_against_measurements": {"summary": "The works were compared with published values for 30 pairs. The 6 pairs of solid elements, whose values rest on estimated surface energies, were 0.27 J/m² off (root mean square), but the 24 of a metal on a carbide, nitride or boride, mostly measured as liquid drops and then raised by 28% (the median by which the solid metals' calculated surface energies exceed their liquids' measured surface tensions), were 1.3 J/m² too high on average, and their differences hardly beat predicting none (1.15 against 1.26 J/m²). The work functions of 41 faces, nearly all of elements, were 0.31 eV off, and 0.11 eV too low on average. Works between other compounds, and the distance, are unchecked. About a fifth of the library was added after this comparison: most of its magnets, ordered alloys and semimetals, every crystal of over 24 atoms, and those with Pr, Nd or a noble gas.", "properties": {"work of separation": {"bar": "missed, with an error in a change of 1.18 J/m², against a bar of 0.45 and 1.44 for predicting no change", "least_change_taken_as_resolved": "1.45 J/m²"}, "contact potential": {"bar": "missed, with an error in a change of 0.41 eV, against a bar of 0.30 and 0.82 for predicting no change", "least_change_taken_as_resolved": "0.45 eV"}}}, "warnings": ["Nothing tests how far the two crystals would react in time, or whether this interface could be grown. Other faces, endings or oxygen contents can give very different values."], "caution": "Some of these results are doubtful; see the notes after them.", "substrate": {"formula": "NbPd3", "space_group": "I4/mmm", "lattice_lengths_A": [3.896, 3.896, 7.995], "face": "(101)", "cells_in_the_ending": 1, "outer_planes_before_relaxing": "Pd, Nb at 0.9 Å, Pd at 1.8 Å, Pd at 2.6 Å", "on_the_relaxed_bare_face": "each element's outermost atom lies at a depth of 0.0 Å for Pd and 0.9 Å for Nb", "bare_work_function_eV": 4.6}, "film": {"formula": "WTe2", "space_group": "Pmn2_1", "lattice_lengths_A": [3.497, 6.279, 14.387], "face": "(001)", "cells_in_the_ending": 1, "outer_planes_before_relaxing": "Te, Te at 0.6 Å, W₂ at 2.1 Å", "on_the_relaxed_bare_face": "each element's outermost atom lies at a depth of 0.0 Å for Te and 1.9 Å for W", "note": "The lattice lengths are the unstrained crystal's, and the bare levels the strained film's.", "bare_work_function_eV": 4.65}, "fit": "3 cells of WTe₂(001) on 4 of NbPd₃(101), with [1-10] along [1-3-1], in 69.3 Å² and 100 atoms; the film is strained by +3.5% and +1.6% in the plane and −2.8% along its normal", "values": {"work_of_separation_J_per_m2": 1.62, "shortest_distance_across_A": 2.54, "contact_potential_eV": 0.05}, "standard_errors": {"work_of_separation_J_per_m2": 0.04, "contact_potential_eV": 0.5, "shortest_distance_across_A": 0.06}, "definitions": {"work_of_separation_J_per_m2": "The energy to part the interface into two relaxed slabs, with the film still strained.", "shortest_distance_across_A": "The shortest distance between an atom of the substrate and one of the film.", "contact_potential_eV": "The film's work function less the substrate's, on the bare faces that join.", "standard_errors": "Rough allowances for tied endings, a field in a slab, charge in r²SCAN's bands or a semimetal's gap on the k-mesh. They aren't statistical, and leave out the method's own error."}, "search": ["the learned potential PET-MAD, with D3's dispersion, relaxed 48 placings of 3 pairs of endings, and has a work of separation of 1.78 J/m² for this one", "NbPd₃ ends, before relaxing and in one cell of its face, in Pd, Nb at 0.9 Å, Pd at 1.8 Å, Pd at 2.6 Å", "WTe₂ ends, before relaxing and in one cell of its face, in Te, Te at 0.6 Å, W₂ at 2.1 Å"], "other_endings": ["in the same DFT with NbPd₃ ending in Nb, Pd at 0.9 Å, Pd at 1.8 Å, Pd at 2.6 Å, which ranks 0.14 J/m² behind: contact potential +1.06 eV and work of separation 1.69 J/m², with a bare work function of 3.59 eV for NbPd₃ and Te–Pd nearest across (its joined cell's furthest atom, of Nb, moved 0.36 Å)", "in the same DFT with NbPd₃ ending in Pd, Pd at 0.9 Å, Nb at 1.8 Å, Pd at 2.6 Å, which ranks 0.19 J/m² behind: contact potential +0.03 eV and work of separation 1.43 J/m², with a bare work function of 4.62 eV for NbPd₃ and Te–Pd nearest across (its joined cell's furthest atom, of W, moved 0.28 Å)", "another pair of endings ties with the first, in this ranking or in the potential's alone, so its values could have come first"], "bonding": "shortest distance across 2.54 Å (Te–Pd, the film's atom first); contacts within 1.17 times their covalent radii and 0.7 Å of both atoms' shortest: Te–Pd 11.5 per nm² at 2.54–3.22 Å, Te–Nb 5.8 per nm² at 2.94–3.35 Å", "structure": {"cell_A": [[5.844, 4.447, 0.0], [-3.896, 8.894, 0.0], [0.0, 0.0, 40.32]], "symbols": "Pd Pd Nb Pd Pd Pd Nb Pd Pd Pd Nb Pd Pd Pd Nb Pd Pd Pd Nb Pd Pd Pd Nb Pd Pd Pd Nb Pd Pd Pd Nb Pd Pd Pd Nb Pd Pd Pd Nb Pd Pd Pd Nb Pd Pd Pd Nb Pd Pd Pd Nb Pd Pd Pd Nb Pd Pd Pd Nb Pd Pd Pd Nb Pd Te Te W W Te Te Te Te W W Te Te Te Te W W Te Te Te Te W W Te Te Te Te W W Te Te Te Te W W Te Te", "substrate_atoms": 64, "positions_from_the_learned_potential_A": [[-0.0, 7.41, 7.25], [1.95, 5.57, 8.1], [1.95, 8.25, 8.86], [-0.0, 6.43, 9.83], [1.95, 4.64, 10.69], [1.95, 7.3, 11.53], [-0.0, 5.48, 12.4], [-0.0, 8.13, 13.28], [1.95, 6.33, 14.15], [-0.0, 4.51, 15.03], [0.0, 7.16, 15.88], [1.93, 5.36, 16.75], [1.93, 8.01, 17.61], [0.01, 6.21, 18.57], [3.92, 8.82, 19.32], [1.98, 7.28, 20.2], [1.95, 11.85, 7.25], [-1.95, 5.57, 8.1], [-1.95, 8.25, 8.86], [1.95, 10.87, 9.83], [-1.95, 4.64, 10.69], [-1.95, 7.3, 11.53], [1.95, 9.93, 12.4], [1.95, 12.58, 13.28], [-1.95, 6.33, 14.15], [1.95, 8.98, 15.02], [1.97, 11.6, 15.88], [-1.93, 5.36, 16.77], [-1.92, 8.01, 17.67], [1.99, 10.63, 18.53], [0.02, 8.88, 19.35], [-1.95, 7.21, 20.24], [1.95, 2.96, 7.25], [-0.0, 10.01, 8.1], [3.9, 3.8, 8.86], [1.95, 1.98, 9.83], [-0.0, 9.09, 10.69], [0.0, 11.75, 11.53], [-1.95, 9.93, 12.4], [1.95, 3.68, 13.28], [0.0, 10.78, 14.15], [-1.94, 8.97, 15.03], [1.95, 2.71, 15.86], [0.01, 9.81, 16.77], [3.89, 3.56, 17.61], [1.96, 1.75, 18.54], [1.93, 13.33, 19.22], [0.04, 11.55, 20.16], [3.89, 7.41, 7.25], [-0.0, 1.12, 8.1], [0.0, 3.8, 8.86], [3.9, 6.43, 9.83], [-0.0, 0.2, 10.69], [0.0, 2.85, 11.53], [3.9, 5.48, 12.4], [3.9, 8.13, 13.28], [0.0, 1.89, 14.15], [3.9, 4.52, 15.02], [3.88, 7.16, 15.87], [0.0, 0.92, 16.75], [-0.02, 3.54, 17.68], [3.85, 6.17, 18.53], [1.94, 4.37, 19.27], [-0.05, 2.54, 20.23], [-2.91, 9.47, 33.07], [0.0, 11.66, 32.47], [-1.02, 9.31, 31.13], [2.29, 12.38, 30.94], [1.91, 2.61, 29.63], [-1.67, 7.76, 29.0], [-0.09, 11.25, 26.1], [-2.96, 8.98, 25.42], [2.05, 2.39, 24.06], [4.41, 3.95, 24.01], [-0.95, 9.18, 22.47], [2.5, 4.15, 22.08], [3.59, 6.51, 33.07], [0.65, 4.25, 32.47], [-0.37, 1.9, 31.13], [2.94, 4.97, 30.94], [-1.34, 4.1, 29.63], [4.82, 4.8, 29.0], [0.47, 3.71, 25.92], [3.29, 6.06, 25.47], [-1.58, 4.03, 24.13], [0.92, 5.46, 23.93], [-0.38, 1.85, 22.77], [-0.8, 5.29, 21.86], [0.34, 7.99, 33.07], [3.25, 10.18, 32.47], [2.23, 7.83, 31.13], [-0.31, 6.46, 30.94], [1.26, 10.03, 29.63], [1.58, 6.28, 29.0], [3.11, 9.83, 26.12], [0.17, 7.58, 25.54], [1.24, 9.91, 24.16], [-1.9, 6.78, 23.93], [2.08, 7.69, 22.71], [1.87, 11.5, 22.1]], "relaxed_positions_A": [[-0.0, 7.41, 7.25], [1.95, 5.57, 8.1], [1.95, 8.25, 8.86], [-0.0, 6.43, 9.83], [1.95, 4.64, 10.69], [1.95, 7.3, 11.53], [0.0, 5.48, 12.4], [0.0, 8.13, 13.28], [1.95, 6.33, 14.15], [0.0, 4.53, 15.03], [0.0, 7.19, 15.89], [1.93, 5.39, 16.76], [1.95, 8.04, 17.62], [0.01, 6.24, 18.56], [3.97, 8.83, 19.34], [1.98, 7.28, 20.18], [1.95, 11.85, 7.25], [-1.95, 5.57, 8.1], [-1.95, 8.25, 8.86], [1.95, 10.87, 9.83], [-1.95, 4.64, 10.69], [-1.95, 7.3, 11.53], [1.95, 9.93, 12.4], [1.95, 12.58, 13.28], [-1.95, 6.33, 14.15], [1.95, 8.98, 15.02], [1.96, 11.62, 15.89], [-1.94, 5.39, 16.78], [-1.93, 8.03, 17.7], [1.97, 10.66, 18.54], [-0.02, 8.91, 19.43], [-1.93, 7.13, 20.26], [1.95, 2.96, 7.25], [-0.0, 10.01, 8.1], [3.9, 3.8, 8.86], [1.95, 1.98, 9.83], [-0.0, 9.09, 10.69], [0.0, 11.75, 11.53], [-1.95, 9.93, 12.4], [1.95, 3.68, 13.28], [0.0, 10.78, 14.15], [-1.94, 8.97, 15.04], [1.95, 2.74, 15.88], [0.01, 9.83, 16.8], [3.89, 3.58, 17.63], [1.96, 1.78, 18.55], [1.96, 13.4, 19.29], [0.02, 11.58, 20.16], [3.89, 7.41, 7.25], [-0.0, 1.12, 8.1], [0.0, 3.8, 8.86], [3.9, 6.43, 9.83], [-0.0, 0.2, 10.69], [0.0, 2.85, 11.53], [3.9, 5.48, 12.4], [3.9, 8.13, 13.28], [0.0, 1.89, 14.15], [3.9, 4.53, 15.02], [3.89, 7.19, 15.89], [0.01, 0.92, 16.78], [0.0, 3.56, 17.66], [3.87, 6.2, 18.52], [1.92, 4.45, 19.33], [-0.02, 2.62, 20.22], [-2.85, 9.44, 33.09], [0.06, 11.63, 32.49], [-0.96, 9.28, 31.15], [2.34, 12.35, 30.96], [1.96, 2.58, 29.64], [-1.61, 7.73, 29.02], [0.0, 11.24, 26.15], [-2.86, 9.0, 25.49], [2.17, 2.37, 24.11], [4.64, 3.85, 24.02], [-0.91, 9.16, 22.5], [2.62, 4.15, 22.18], [3.64, 6.48, 33.09], [0.71, 4.22, 32.49], [-0.31, 1.87, 31.15], [2.99, 4.94, 30.96], [-1.28, 4.07, 29.64], [4.88, 4.77, 29.02], [0.52, 3.66, 25.94], [3.38, 5.98, 25.43], [-1.51, 3.99, 24.14], [0.96, 5.42, 23.97], [-0.25, 1.81, 22.74], [-0.75, 5.27, 21.91], [0.4, 7.96, 33.09], [3.31, 10.15, 32.49], [2.28, 7.8, 31.15], [-0.25, 6.42, 30.96], [1.31, 9.99, 29.64], [1.63, 6.25, 29.02], [3.14, 9.74, 26.13], [0.21, 7.55, 25.52], [1.29, 9.92, 24.16], [-1.98, 6.76, 23.93], [2.13, 7.65, 22.68], [1.92, 11.45, 22.01]], "largest_force_eV_per_A": 0.05}, "notes_on_the_results": {"warnings": ["WTe₂ has few states at its Fermi level, which its faces, strain or doping can therefore move, and it's calculated without spin–orbit coupling."]}, "run_times": ["structure search with the learned potential PET-MAD and D3 (100 atoms): 282 s on 16 vCPUs (AMD EPYC).", "r²SCAN+rVV10 relaxation of a slab in our DFT code, 7 runs (36 to 100 atoms): 28 to 473 s each on 16 vCPUs (AMD EPYC, Intel Xeon).", "r²SCAN+rVV10 single point of a slab in our DFT code, 3 runs (100 atoms): 342 to 561 s each on 60 vCPUs (AMD EPYC, Intel Xeon).", "r²SCAN+rVV10 single point of a slab in our DFT code, 4 runs (36 to 64 atoms): 70 to 279 s each on 16 vCPUs (AMD EPYC)."]}